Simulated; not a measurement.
{"reaction": "BH2(vinyl) → BH + C2H4", "what": "Reductive elimination of H–vinyl from vinylborane, in the gas", "ligands": {"vinyl": "vinyl"}, "about": "Each species is calculated as one uncharged molecule in vacuum, in its lowest form found, whatever its form in a real solid, liquid or vapour. Molecules are chosen to fill series, and some have never been made.", "series": ["Reductive elimination of H–vinyl from MH2(vinyl), in the gas", "Reductive elimination of H–X from BH2X, in the gas"], "method": {"program": "The DFT code, in Gaussian basis sets, with all electrons and scalar relativity (X2C).", "structures": "Shapes, conformers and spins were searched with the learned potential OrbMol-v2. The lowest few of each spin were then relaxed in PBE0-D3(BJ), which also gave the harmonic vibrations. That used x2c-TZVPPall on C and H, and the energies' basis on other atoms.", "energies": "Single points on those structures, each with a search for lower electronic states, in x2c-TZVPPall (quadruple zeta from K on) with added diffuse functions, and with no counterpoise correction. Open shells are unrestricted, and so is a singlet where that lowers it. Each species has the spin that is lowest in ωB97M-V, which is the main method. ωB97M(2) is a double hybrid.", "CCSD(T)": "On restricted Hartree–Fock orbitals, in x2c-TZVPPall, plus MP2's change on going to x2c-QZVPPall with added diffuse functions. Hf to Hg instead have cc-pwCVTZ-PP and cc-pwCVQZ-PP, with core potentials. The valence is correlated, with any shells just under it, and the rest is frozen. It isn't extrapolated to a complete basis.", "thermal_terms": "An ideal gas at 1 bar, of rigid rotors with PBE0-D3(BJ)'s unscaled harmonic vibrations. The entropy of modes under about 100 cm⁻¹ is damped by Grimme's formula. Only one conformer counts, so entropies and free energies of floppy molecules are rough. All the methods share these terms, and the spin–orbit shift.", "charges_and_bond_orders": "Intrinsic charges and spin populations come from the DFT code's own form of intrinsic atomic orbitals, and bond orders are Wiberg–Mayer indices in similar orbitals.", "spin_orbit_coupling": "Only degenerate radicals' first-order lowering is counted, from their PBE0 orbitals, or for a free atom from the DFT code's built-in PBE atom."}, "check_against_measurements": "This reaction counts as unchecked, as the check had too few cases like it. On 16 measured enthalpies of reductive elimination (of H2, CH4, SiH4 or a halogen, mostly from groups 13 and 14), ωB97M-V is off by a mean of 11 kJ/mol (3.7%), and passes the marks that were set beforehand.", "check_of_the_search": "Of 139 random reactions that were searched again, with 2.5 times the effort and other random starts, 0 of 263 species and 2 of 32 saddles came out over 4 kJ/mol lower. The largest fall in a barrier was 41 kJ/mol (13%). The reaction enthalpies moved by a mean of 0.1 kJ/mol (0.04%). That leaves out 1 whose repeat hadn't ended.", "doubts": ["Some of these results are doubtful; see the notes after them."], "products_less_reactants": {"enthalpy_at_298_K_kJ_per_mol": {"ωB97M-V": 375.7, "PBE0-D3(BJ)": 398.2, "r²SCAN-D4": 397.7, "ωB97M(2)": 380.8, "CCSD(T)": 356.2}, "agreement": "The 5 values agree on its sign. They span 42 kJ/mol, or 11% of ωB97M-V's.", "its_parts_kJ_per_mol": {"ωB97M-V electronic energy": 386.5, "spin–orbit shift": 0.0, "PBE0-D3(BJ) zero-point energy": -16.4, "heating to 298 K": 5.7}, "PBE0-D3(BJ)_entropy_at_298_K_J_per_mol_K": 126, "ωB97M-V_Gibbs_energy_at_1_bar_kJ_per_mol": {"298 K": 338, "500 K": 313, "700 K": 287}, "D3(BJ)_dispersion's_part_of_PBE0's_value_kJ_per_mol": 3.6}, "barrier": {"path": "One step, in the reactant's spin, in which a hydrogen moves from the centre to the ligand, which leaves. No other mechanism was searched, and one may be faster.", "search": "It's the lowest found in 24 tries with the learned potential OrbMol-v2, refined in PBE0-D3(BJ). It was followed downhill to both sides in PBE0-D3(BJ) too.", "check_against_measurements": "This reaction counts as unchecked, as the check had too few cases like it. A check on 9 measured activation energies (of β-hydride elimination from alkyls of B, Al and Ga, and of the decay of SiH4, Si2H6 and GeH4) missed its marks, as only 5 gave a saddle in PBE0. With ωB97M-V added for such saddles, 9 of the same cases give one, and ωB97M-V is off by a mean of 10 kJ/mol (6.3%), and most on Si2H6, whose saddle lies under its products. Its changes between like molecules are 83% off, and too few are clear for a verdict.", "notes": ["In enthalpy the saddle lies below the separate products, so parting those takes more than this barrier."], "from_the_separate_reactants_to_the_saddle_without_tunnelling": {"enthalpy_at_298_K_kJ_per_mol": {"ωB97M-V": 230.5, "PBE0-D3(BJ)": 219.1, "r²SCAN-D4": 218.6, "ωB97M(2)": 240.9, "CCSD(T)": 248.0}, "agreement": "The 5 values agree on its sign. They span 29 kJ/mol, or 13% of ωB97M-V's.", "its_parts_kJ_per_mol": {"ωB97M-V electronic energy": 241.2, "spin–orbit shift": 0.0, "PBE0-D3(BJ) zero-point energy": -9.2, "heating to 298 K": -1.6}, "PBE0-D3(BJ)_entropy_at_298_K_J_per_mol_K": -6, "ωB97M-V_Gibbs_energy_at_1_bar_kJ_per_mol": {"298 K": 232, "500 K": 234, "700 K": 235}, "D3(BJ)_dispersion's_part_of_PBE0's_value_kJ_per_mol": 0.2}, "saddle_in_PBE0-D3(BJ)": {"imaginary_wavenumber_cm⁻¹": 1011, "breaking": [{"bond": "B–H", "length_Å": 1.258, "order": 0.68}, {"bond": "B–C", "length_Å": 1.449, "order": 1.25}], "forming": [{"bond": "C–H", "length_Å": 1.822, "order": 0.22}], "moving_hydrogen's_intrinsic_charge_e": 0.13, "centre's_intrinsic_charge_e": -0.24, "atoms_Å": "B 0.000 0.000 0.000; H -0.560 0.981 0.373; H -0.629 -0.843 -0.690; C 1.206 -1.086 0.351; C 1.104 -0.317 -0.883; H 0.912 -2.125 0.412; H 2.147 -0.901 0.871; H 1.795 -0.148 -1.707"}}, "rates": {"method": "Transition-state theory for this one path, with no tunnelling or recrossing. It's capped where the step or its reverse would outrun the collisions of hard spheres 5 Å across. It's the forward rate alone, in the high-pressure limit, so a small molecule at a reactor's pressure can be far slower, and a surface far faster. The rates aren't checked against measurements, and an error of 10 kJ/mol changes one 8-fold at 300 °C. The methods share their entropies, whose error can be tenfold too, and isn't in the spread.", "200 °C": {"log10_of_the_rate_per_s": {"ωB97M-V": -24.8, "PBE0-D3(BJ)": -27.2, "r²SCAN-D4": -27.2, "ωB97M(2)": -25.3, "CCSD(T)": -22.6}, "spread_across_methods_in_powers_of_ten": 4.6, "in_ωB97M-V": {"set_by": "the products' parting", "ΔH_kJ_per_mol": 376, "log10_of_the_prefactor_of_exp(−ΔH/RT)_per_s": 16.8}}, "300 °C": {"log10_of_the_rate_per_s": {"ωB97M-V": -17.6, "PBE0-D3(BJ)": -19.6, "r²SCAN-D4": -19.6, "ωB97M(2)": -18.0, "CCSD(T)": -15.8}, "spread_across_methods_in_powers_of_ten": 3.8, "in_ωB97M-V": {"set_by": "the products' parting", "ΔH_kJ_per_mol": 376, "log10_of_the_prefactor_of_exp(−ΔH/RT)_per_s": 16.7}}, "400 °C": {"log10_of_the_rate_per_s": {"ωB97M-V": -12.5, "PBE0-D3(BJ)": -14.2, "r²SCAN-D4": -14.2, "ωB97M(2)": -12.9, "CCSD(T)": -11.0}, "spread_across_methods_in_powers_of_ten": 3.3, "in_ωB97M-V": {"set_by": "the products' parting", "ΔH_kJ_per_mol": 376, "log10_of_the_prefactor_of_exp(−ΔH/RT)_per_s": 16.6}}}, "species": [{"species": "BH2(vinyl)", "name": "vinylborane", "formula": "C2H5B", "spin": "singlet", "starts_relaxed": {"by the learned potential": 32, "by DFT, until clearly higher": 3}, "in_PBE0-D3(BJ)": {"bonds_to_the_centre": [{"ligand": "H", "count": 2, "distances_Å": {"B–H": 1.198}, "bond_order": 0.98, "relaxed_force_constant_N_per_m": 368, "ligand's_intrinsic_charge_e": 0.01}, {"ligand": "vinyl", "count": 1, "distances_Å": {"B–C": 1.534}, "bond_order": 1.11, "relaxed_force_constant_N_per_m": 435, "ligand's_intrinsic_charge_e": -0.05}], "angles_degrees": {"C–B–H": [119, 122], "H–B–H": [119]}, "centre's_charge_e": {"intrinsic": 0.01, "Bader": 1.94}, "dipole_moment_D": 1.33, "highest_filled_level_eV": -8.51, "orbital_gap_eV": 6.41, "zero_point_energy_kJ_per_mol": 164.7, "entropy_at_298_K_J_per_mol_K": 265, "strongest_harmonic_infrared_bands_[cm⁻¹,km/mol]": [[1044, 48], [1449, 57], [1661, 53], [2572, 122], [2653, 141]], "atoms_Å": "B 0.000 0.000 0.000; H 0.127 0.620 1.017; H -1.068 -0.034 -0.536; C 2.403 -0.672 0.053; C 1.221 -0.730 -0.573; H 2.512 -0.107 0.974; H 3.294 -1.172 -0.317; H 1.163 -1.308 -1.493"}}, {"species": "BH", "name": "boron monohydride", "formula": "HB", "spin": "singlet", "spins_tried": ["singlet", "triplet"], "starts_relaxed": {"by the learned potential": 18, "by DFT, until clearly higher": 2}, "in_PBE0-D3(BJ)": {"bonds_to_the_centre": [{"ligand": "H", "count": 1, "distances_Å": {"B–H": 1.234}, "bond_order": 1.0, "relaxed_force_constant_N_per_m": 301, "ligand's_intrinsic_charge_e": 0.01}], "centre's_charge_e": {"intrinsic": -0.01, "Bader": 0.68}, "dipole_moment_D": 1.41, "highest_filled_level_eV": -6.81, "orbital_gap_eV": 4.51, "zero_point_energy_kJ_per_mol": 14.1, "entropy_at_298_K_J_per_mol_K": 172, "strongest_harmonic_infrared_bands_[cm⁻¹,km/mol]": [[2352, 261]], "atoms_Å": "B 0.000 0.000 0.000; H -0.679 0.553 0.870"}}, {"species": "C2H4", "name": "ethylene", "formula": "C2H4", "smiles": "C=C", "spin": "singlet"}], "notes_on_the_results": {"doubts": ["The DFT code warned of BH in r²SCAN-D4 (unstable start), so that method's value is less sure."]}, "run_times": ["search over shapes, conformers and spins, with the learned potential OrbMol-v2, 3 runs (2 to 8 atoms): 12 to 26 s each on 4 vCPUs (AMD EPYC).", "PBE0-D3(BJ) relaxations and vibrations, in the DFT code, 3 runs (2 to 8 atoms): 10 to 32 s each on 4 vCPUs (AMD EPYC).", "single points in four functionals, with PBE0's charges and bond orders, in the DFT code, 4 runs (2 to 8 atoms): 17 to 25 s each on 4 vCPUs (AMD EPYC).", "CCSD(T) in a triple-zeta basis, and MP2 in a quadruple-zeta one, in the DFT code, 2 runs (8 atoms): 13 to 15 s each on 8 vCPUs (AMD EPYC).", "CCSD(T) in a triple-zeta basis, and MP2 in a quadruple-zeta one, in the DFT code, 2 runs (2 to 6 atoms): 5 to 8 s each on 4 vCPUs (AMD EPYC).", "search for the saddle point, with the learned potential OrbMol-v2 (8 atoms): 78 s on 4 vCPUs (AMD EPYC).", "PBE0-D3(BJ) saddle search and vibrations, in the DFT code (8 atoms): 71 s on 4 vCPUs (AMD EPYC)."]}